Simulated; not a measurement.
{"formula": "Mg6PtAg", "space_group": "R-3m", "property": "electric field gradients and quadrupole couplings", "method": {"name": "r²SCAN", "program": "dft", "known_error": "In our tests on 74 crystals, 83 quadrupole couplings of various elements lay typically 10% from the measured ones, and within 25% four times in five, though small ones can be far off."}, "notes": ["Spin–orbit coupling is left out, which can move the gradients at and beside Pt. In our tests it moved some heavy elements' by next to nothing, and Bi's in Bi₂Se₃ by over half."], "caution": "Some of these results are doubtful; see the notes after them.", "values": {"sites": null}, "structure": {"cell": {"a": 4.696, "c": 23.092}, "sites": [["Mg", "6c", 0, 0, 0.1221], ["Mg", "6c", 0, 0, 0.2513], ["Mg", "6c", 0, 0, 0.3723], ["Pt", "3a", 0, 0, 0], ["Ag", "3b", 0, 0, 0.5]], "relaxed_in": "r²SCAN", "starting_structure": "a calculated one from the Alexandria database"}, "ground_state": {"method": "r²SCAN", "program": "dft", "energy_above_hull_meV_per_atom": 70, "magnetic_order": "none"}, "notes_on_the_results": {"notes": ["The gradients are for atoms at rest. Vzz is the tensor's principal value of largest size, in 10²¹ V/m², and η its asymmetry. A site's number counts its element's sites in the structure's order. None is given as a value, since a gradient at Pt didn't settle.", "The gradient at Pt didn't settle, since its Vzz of about +0.67 changes by 0.28 on a coarser mesh of k-points.", "Vzz at other sites: Mg1 −0.58, Mg2 under 0.005 in size, Mg3 +0.61, Ag −0.25.", "At another element's site that isn't called unsure, a coarser mesh of k-points may change the gradient by up to a quarter, or by 0.04 × 10²¹ V/m² where it is small."]}, "run_times": {"this_property": ["r²SCAN single point with electric field gradients, 2 runs (8 atoms, 800 eV cutoff): 13 s (1,372 k-points) and 24 s (2,916 k-points) on 16 vCPUs (AMD EPYC)."]}}